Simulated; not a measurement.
{"formula": "Mg2InPN4", "space_group": "Pmn2_1", "property": "point defect", "of": {"defect": "Sn on In's site"}, "method": {"name": "HSE06 supercell at one k-point, with the atoms held where r²SCAN left them after a search in PBEsol, and corrected for its size", "program": "VASP 6.6.1, with our DFT code for the band gap and the permittivities, and pydefect 0.10.1 for the correction"}, "notes": ["Charges from +1 to −1 were calculated, in a supercell of 64 atoms whose images lie 10.0 Å apart. There, at one mean-value k-point, away from Γ, VASP relaxed eleven defect structures with PBEsol, and then, with r²SCAN, the best at each charge that the defect held. A relaxation stops, often at its first step in the second functional, once it is predicted to gain under 4 meV more in the first or 8 meV in the second, and that gain is counted. One that runs out of steps may have up to 50 meV left. The size correction (after Kumagai and Oba) uses a static permittivity of 7.8 to 9.9 by axis.", "Only the nearest neighbours are listed, so longer bonds may be left out.", "The remaining notes are on the crystal's structure and ground state.", "The gap in r²SCAN is typically 20 to 30% too narrow, by our tests."], "caution": "Some of these results are doubtful; see the notes after them.", "values": {"host_band_gap_eV": 3.22, "stable_charges": null, "transition_levels": [{"charges": "+1/0", "above_valence_band_eV": null, "below_conduction_band_eV": null}, {"charges": "0/-1", "above_valence_band_eV": null, "below_conduction_band_eV": null}]}, "structure": {"cell": {"a": 6.433, "b": 5.662, "c": 5.23}, "sites": [["Mg", "4b", 0.2472, 0.169, 0], ["In", "2a", 0, 0.3522, 0.4981], ["P", "2a", 0, 0.676, 0.9925], ["N", "2a", 0, 0.3938, 0.0828], ["N", "2a", 0, 0.6898, 0.6775], ["N", "4b", 0.2078, 0.8188, 0.1046]], "relaxed_in": "r²SCAN", "starting_structure": "a calculated one from the Alexandria database"}, "ground_state": {"method": "r²SCAN", "program": "our DFT code", "energy_above_hull_meV_per_atom": 8, "magnetic_order": "none"}, "notes_on_the_results": {"notes": ["VASP then ran HSE06 on four of the defect's structures and on the perfect cell, with the atoms held. Those are the states that were stable in r²SCAN or might become so, and the hybrid hasn't tested any other charge. The valence-band top is the perfect cell's highest level, moved by r²SCAN's step from its k-point to the true top, and the gap of 3.2 eV is HSE06's by our DFT code.", "As the Fermi level rises through the gap, the defect's charge seems to go from +1 to 0, then −1. (+1/0) isn't settled: at a charge of 0, the study in r²SCAN, with self-interaction taken out, traps its electron, and the hybrid binds it less than that study does, and by under 0.6 eV if at all, on a structure from that study. Whatever that state's energy, the charges +1 and −1 cross 3.05 eV above the valence-band top and 0.16 eV below the conduction-band bottom, so the donor level is at least that deep. (0/−1) isn't settled: at a charge of 0, the study in r²SCAN, with self-interaction taken out, traps its electron, and the hybrid binds it less than that study does, and by under 0.6 eV if at all, on a structure from that study. The charge of −1 may not be stable at all, since the state at a charge of 0 may lie lower.", "Counting from the valence-band top, the study from r²SCAN's energies, in the same gap, has (+1/0) at 2.58 eV. That study's energy at a charge of 0 isn't plain r²SCAN's, whose self-interaction tends to spread a carrier. The trapped electron's energy is taken from its orbital, as calculated in the same structure without that carrier. Not all of that study's levels are settled.", "At a charge of +1, it has 4 N at 2.07 to 2.12 Å, where In had 4 N at 2.13 to 2.19 Å. At a charge of −1, it has 4 N at 2.23 to 2.39 Å, where In had 4 N at 2.13 to 2.19 Å, and lies 0.3 Å off the site.", "With self-interaction taken out, the study in r²SCAN traps an electron 0.64 eV from the conduction-band bottom, at a charge of 0. Methods can differ by half an eV or more on such a carrier, even on one structure.", "These further numbers aren't settled. A state at a charge of 0 isn't counted, since a carrier is bound less than in r²SCAN with its self-interaction taken out. If it is counted, then by HSE06's own states, at +1, 0 and −1, (+1/0) lies 0.26 eV below the conduction-band bottom, and (0/−1) lies 0.07 eV below the conduction-band bottom.", "No starting structure put a second electron into the first one's distortion, so a state with two may lie lower than any here, which would deepen its level or add one.", "HSE06 often makes so wide a gap too narrow, by a few tenths of an eV or, in the widest, by over 2 eV, so levels may lie further from one edge or both than is given, and one just inside the true gap may be missed."], "on_the_method": {"known_error": "Twenty donors' levels were 0.13 eV from measured ones on average, but the eight deeper than 0.1 eV were 0.3 off and the worst 1.2."}}, "run_times": {"this_property": ["Our DFT code, r²SCAN single point (16 atoms, 48 k-points): 7 s on 4 vCPUs (Intel Xeon 6975P-C).", "Our DFT code, HSE06 single point with band energies (16 atoms, 54 k-points, bands at 2 k-points): 54 s on 16 vCPUs (AMD EPYC).", "Our DFT code, r²SCAN single point with band energies (16 atoms, 108 k-points, bands at 4 k-points): 18 s on 4 vCPUs (AMD EPYC).", "Our DFT code, r²SCAN DFPT Γ-point phonons, permittivity and Born charges with their ground state (16 atoms, 96 k-points, further k-points of its own for the field's response): 52 s on 16 vCPUs (AMD EPYC).", "pydefect, finite-size charge corrections, 16 runs: 2 to 3 s each on 4 vCPUs (AMD EPYC), summing to 39 s.", "Its runs, timed or not, include those on the perfect crystal, and the semilocal search for the defect's structures."]}}